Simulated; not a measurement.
{"formula": "Sc2HfSi2", "space_group": "P4/mbm", "property": "relaxed structure and formation energy", "method": {"name": "r²SCAN", "program": "dft", "known_error": "On alloys and other crystals with few anions or none in our tests, it missed measured formation enthalpies by 0.05 eV per atom and volumes by 1.5% on average. Its competing phases and elements may have used any of our builds. Put on one zero, their energies agreed within 0.13 meV per atom in nine of ten, but about one magnetic run in fifty ended in another state."}, "notes": ["A learned potential took the relaxation's first steps, and DFT finished it. No distortion of lower symmetry was looked for, except any that an order of spins or orbitals brings, so the crystal may be unstable against one.", "The values with spin–orbit coupling rest on a further run, with no atom moved and the spins started along c. All the others leave it out.", "The hull is built from a list of measured and predicted phases of these elements, in the same method. Most of those were relaxed by a learned potential and then loosely by DFT, which in a few left the potential's cell as it was.", "In our tests the cohesive energies of 22 transition metals missed by 0.4 eV per atom on average, and a compound carries its elements' errors in proportion.", "The states at the Fermi level are averaged over about 0.1 eV.", "The formation energy is relative to hcp Sc (ferromagnetic in r²SCAN, unlike the real metal; the moments lower that metal by about 40 meV per Sc atom), hcp Hf and diamond Si.", "Our list of phases has no other structure of this formula, so none was compared."], "caution": "Some of these results are doubtful; see the notes after them.", "structure": {"cell": {"a": 7.024, "c": 3.833}, "sites": [["Sc", "4g", 0.1738, 0.6738, 0], ["Hf", "2b", 0, 0, 0.5], ["Si", "4h", 0.3752, 0.8752, 0.5]], "relaxed_in": "r²SCAN", "before_relaxation": {"source": "a calculated one from the Alexandria database", "space_group": "P4/mbm", "cell": {"a": 7.072, "c": 3.764}, "sites": [["Sc", "4g", 0.1745, 0.6745, 0], ["Hf", "2b", 0, 0, 0.5], ["Si", "4h", 0.3758, 0.8758, 0.5]]}}, "values": {"formation_energy_eV_per_atom": -0.731, "energy_above_hull_meV_per_atom": 98, "cohesive_energy_eV_per_atom": 5.48, "band_gap_eV": 0.0, "states_at_fermi_level_per_eV_per_atom": 0.87, "unenhanced_sommerfeld_coefficient_mJ_per_K2_per_mol_of_atoms": 2.05, "density_g_per_cm3": 5.7, "volume_Å3_per_atom": 18.91, "magnetic_order": "ferromagnetic", "kind_of_order_is_decided_in_this_method": false, "net_moment_μB_per_formula_unit": 0.47, "formation_energy_with_spin_orbit_eV_per_atom": -0.731, "band_gap_with_spin_orbit_eV": 0.0, "dimensions_of_bonding": 3, "is_polar": false, "nearest_neighbours_Å": {"Si–Si": 2.48, "Sc–Si": 2.77, "Hf–Si": 2.78}, "neighbours": {"Sc": "6 Si (2 at 2.77 and 4 at 2.86 Å), 4 Hf at 3.23 Å and 5 Sc (1 at 3.45 and 4 at 3.67 Å)", "Hf": "4 Si at 2.78 Å and 8 Sc at 3.23 Å [distorted cuboctahedron]", "Si": "1 Si at 2.48 Å, 6 Sc (2 at 2.77 and 4 at 2.86 Å) and 2 Hf at 2.78 Å"}, "shortest_distances_of_other_pairs_Å": {"Hf–Hf": 3.83}, "lowest_mixture_of_other_formulas": [{"formula": "Sc5Si3", "space_group": "P6_3/mcm", "share_of_atoms": 0.533, "formation_energy_eV_per_atom": -0.81, "structure_is_from": "the Materials Project"}, {"formula": "Hf3Si2", "space_group": "P4/mbm", "share_of_atoms": 0.333, "formation_energy_eV_per_atom": -0.843, "structure_is_from": "the Materials Project"}, {"formula": "ScSi", "space_group": "Cmcm", "share_of_atoms": 0.133, "formation_energy_eV_per_atom": -0.87, "structure_is_from": "the Materials Project"}], "energy_above_that_mixture_meV_per_atom": 98}, "notes_on_the_results": {"notes": ["The magnetic order is undecided, since the lowest states are too close to rank with confidence. DFT often gives a metal weak moments that the real one lacks, so this one's may not be real.", "Its states at the Fermi level have no value with spin–orbit coupling, since the ground state and the further runs with it and without it don't all have the same net moment, which may or may not be the coupling's doing."]}, "run_times": {"relaxation_and_ground_state": ["The learned potential PET-MAD, first guess at the structure, which DFT may not use (10 atoms): 13 s on 4 vCPUs (AMD EPYC).", "r²SCAN single point, 8 runs (10 atoms): from 13 s (160 k-points, light settings) to 2.0 min (450 k-points, spin-polarised) on 4 vCPUs (Intel Xeon), summing to 5.6 min.", "r²SCAN single point, 3 runs (20 atoms, spin-polarised, light settings): from 26 s (96 k-points) to 35 s (80 k-points) on 16 vCPUs, summing to 90 s.", "r²SCAN relaxation (10 atoms, 192 k-points, spin-polarised, 6 steps): 22 s on 16 vCPUs (Intel Xeon).", "r²SCAN single point with band energies (10 atoms, 450 k-points, bands at 138 k-points, spin-polarised): 18 s on 16 vCPUs (AMD EPYC).", "r²SCAN single point with density of states (10 atoms, 108 k-points, 864-point k-mesh for the density of states, spin-polarised): 11 s on 16 vCPUs (AMD EPYC).", "r²SCAN+SOC single point with density of states (10 atoms, 108 k-points, 864-point k-mesh for the density of states): 22 s on 16 vCPUs (AMD EPYC).", "Together these used 67 vCPU-minutes."]}}